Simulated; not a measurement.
{"material": "amorphous Mg₀.₈Sc₀.₂O₁.₁ on Si", "family": "amorphous insulators on silicon, germanium and other cubic channels", "design": {"channel": "Si", "host": "Mg", "guest": "Sc", "share": 0.2, "nitrogen": 0}, "what": "one cell of amorphous Mg₀.₈Sc₀.₂O₁.₁", "formula": "Mg48Sc12O66", "method": "Quenched from the melt with the learned potential PET-MAD, which also gave the vibrations, and relaxed with its cell in r²SCAN (our DFT code). The gap with vibrations is from one snapshot, so its difference from the gap at rest is noisy. A gap is at Γ. It passes over one filled level for every 20 anions, and up to as many empty ones that are spread over fewer than ten atoms. The optical permittivity is from r²SCAN in VASP.", "check_against_measurements": {"summary": "This method failed its check, against internal photoemission from one group on 12 channels and photoemission from seven groups on silicon. Between channels, a change in the insulator's conduction edge over the channel's valence edge was 0.68 eV off (root mean square), where 0.5 was allowed and predicting no change gives 0.70. A change of insulator was 0.69 eV off for electrons, against 0.64, and 0.87 for holes, against 0.92. Without silica, both were about twice as far off as predicting no change. Against internal photoemission, the conduction edges of insulators other than silica lay 0.5 eV too low on silicon, on average, and 0.5 eV too high on germanium. Barriers for holes were 0.7 eV too high on average, and Al₂O₃'s and HfO₂'s on silicon 0.9 to 2.3 eV too high. Nine of the alloy channels weren't compared, SiGe among them. The channel's gap, which the barrier for electrons subtracts, is unchecked, as are the density, the permittivity and the bonds.", "properties": {}}, "caveats": ["By our own rule, a cell is partly crystallised if its cations' strongest Bragg peak is over half a perfect crystal's. Glassy ones have 0.15 to 0.4 of it, and some lie between.", "The hybrid's gaps of these glasses can miss those of real films by about 2 eV either way. Silica's is 9.9 eV against a measured 8.9 (Afanas'ev and Stesmans, 2000)."], "quench_ps": 13.8, "partly_crystallised": false, "density_g_cm3": 3.114, "optical_permittivity_zz": 3.182, "gap_ev": {"r2scan": 3.898, "hse06": 4.848, "dielectric_dependent_pbe0": 6.176, "dielectric_dependent_pbe0_with_vibrations": 5.78}, "cations": {"Mg": {"anions_around": 4.604, "median_bond_angstrom": 2.028}, "Sc": {"anions_around": 5.75, "median_bond_angstrom": 2.116}}, "largest_force_left_ev_angstrom": 0.034, "structure_from_learned_potential": {"lattice_angstrom": [[11.434, 0.0, 0.0], [0.0, 11.434, 0.0], [0.0, 0.0, 11.434]], "sites_fractional": [["Mg", 0.0289, 0.4761, 0.0309], ["Sc", 0.3262, 0.2405, 0.6654], ["Mg", 0.3488, 0.2049, 0.1218], ["O", 0.8734, 0.8908, 0.313], ["O", 0.7241, 0.052, 0.0127], ["O", 0.6643, 0.2759, 0.1215], ["Mg", 0.312, 0.4663, 0.0594], ["O", 0.3397, 0.2809, 0.2704], ["O", 0.3205, 0.4659, 0.8759], ["O", 0.1209, 0.9514, 0.267], ["Mg", 0.942, 0.1388, 0.3662], ["Mg", 0.4487, 0.8711, 0.7946], ["O", 0.7188, 0.5787, 0.9999], ["O", 0.4466, 0.8589, 0.6174], ["Mg", 0.1797, 0.3588, 0.8583], ["Mg", 0.5531, 0.7113, 0.6571], ["Mg", 0.3096, 0.7388, 0.5325], ["O", 0.0805, 0.5768, 0.6309], ["Sc", 0.8729, 0.8291, 0.7073], ["O", 0.3749, 0.751, 0.3768], ["Mg", 0.698, 0.3967, 0.987], ["Mg", 0.3019, 0.0796, 0.9429], ["O", 0.7964, 0.626, 0.2412], ["Mg", 0.34, 0.9885, 0.5318], ["O", 0.4816, 0.1046, 0.5381], ["O", 0.58, 0.705, 0.2591], ["O", 0.9935, 0.4432, 0.2406], ["O", 0.3229, 0.921, 0.8923], ["Mg", 0.0869, 0.9996, 0.1042], ["O", 0.2991, 0.2215, 0.8527], ["O", 0.5948, 0.6315, 0.5077], ["Mg", 0.7956, 0.8888, 0.4675], ["O", 0.9931, 0.0571, 0.5068], ["Sc", 0.6005, 0.9918, 0.6211], ["O", 0.7802, 0.1933, 0.4433], ["Mg", 0.0742, 0.2113, 0.611], ["O", 0.8544, 0.1338, 0.2124], ["O", 0.1653, 0.481, 0.4128], ["O", 0.4878, 0.2891, 0.7262], ["O", 0.841, 0.9368, 0.8553], ["O", 0.8159, 0.8227, 0.0862], ["Mg", 0.848, 0.1227, 0.5959], ["Mg", 0.2724, 0.8711, 0.3059], ["O", 0.622, 0.9133, 0.4522], ["Sc", 0.8349, 0.4631, 0.1941], ["Mg", 0.4217, 0.8898, 0.0445], ["Mg", 0.3917, 0.2091, 0.4149], ["Mg", 0.089, 0.2428, 0.1175], ["O", 0.0281, 0.4506, 0.8547], ["Mg", 0.0649, 0.6097, 0.7972], ["Mg", 0.9916, 0.6479, 0.4989], ["Mg", 0.6491, 0.5686, 0.3453], ["O", 0.0366, 0.6403, 0.104], ["O", 0.0539, 0.9253, 0.7521], ["Sc", 0.8298, 0.1957, 0.0456], ["Sc", 0.5491, 0.6203, 0.9374], ["O", 0.3603, 0.3485, 0.5138], ["O", 0.3148, 0.7984, 0.1441], ["Mg", 0.4801, 0.4831, 0.5219], ["O", 0.2274, 0.1051, 0.604], ["O", 0.928, 0.7035, 0.8324], ["Mg", 0.2049, 0.1012, 0.2859], ["Mg", 0.7213, 0.0886, 0.8229], ["O", 0.083, 0.8706, 0.0008], ["O", 0.9329, 0.804, 0.5419], ["O", 0.1775, 0.3377, 0.6786], ["Mg", 0.6846, 0.7075, 0.1236], ["Mg", 0.5312, 0.0343, 0.3634], ["O", 0.8137, 0.4487, 0.7368], ["Mg", 0.798, 0.5946, 0.8384], ["Mg", 0.5405, 0.771, 0.4109], ["O", 0.4403, 0.3341, 0.0657], ["O", 0.633, 0.0376, 0.2313], ["O", 0.9508, 0.183, 0.7372], ["Sc", 0.9267, 0.7354, 0.2173], ["Mg", 0.1706, 0.8551, 0.8515], ["O", 0.1638, 0.3709, 0.0386], ["Mg", 0.905, 0.3289, 0.8346], ["O", 0.2028, 0.8727, 0.502], ["Mg", 0.9298, 0.8165, 0.9567], ["Mg", 0.8063, 0.3707, 0.4629], ["O", 0.2678, 0.5477, 0.2048], ["Mg", 0.1788, 0.7295, 0.0497], ["Mg", 0.7307, 0.5598, 0.6008], ["Sc", 0.6582, 0.3362, 0.7351], ["O", 0.586, 0.4454, 0.8659], ["Mg", 0.1128, 0.5708, 0.2683], ["O", 0.6877, 0.1656, 0.6674], ["Mg", 0.3255, 0.6087, 0.7845], ["Mg", 0.5877, 0.1181, 0.0867], ["O", 0.864, 0.5312, 0.504], ["Mg", 0.0579, 0.3592, 0.3746], ["O", 0.5521, 0.223, 0.3507], ["Mg", 0.9784, 0.0499, 0.8456], ["O", 0.2099, 0.1162, 0.1008], ["O", 0.4355, 0.0679, 0.053], ["O", 0.3515, 0.0339, 0.3561], ["O", 0.4678, 0.6989, 0.8033], ["Mg", 0.7123, 0.207, 0.2859], ["Sc", 0.4371, 0.3422, 0.8849], ["O", 0.9715, 0.3164, 0.5162], ["Mg", 0.3091, 0.4354, 0.3386], ["O", 0.8753, 0.3771, 0.0373], ["O", 0.4787, 0.4899, 0.3332], ["O", 0.35, 0.588, 0.6095], ["O", 0.4527, 0.5776, 0.0661], ["Mg", 0.9634, 0.4507, 0.6293], ["O", 0.0432, 0.7083, 0.3445], ["O", 0.6453, 0.3978, 0.5628], ["O", 0.7177, 0.4044, 0.3099], ["Mg", 0.0369, 0.8781, 0.4026], ["O", 0.0789, 0.213, 0.2917], ["O", 0.7496, 0.2546, 0.8834], ["Mg", 0.6889, 0.8965, 0.9362], ["Sc", 0.4087, 0.6586, 0.2189], ["Sc", 0.5241, 0.353, 0.2307], ["O", 0.5721, 0.7955, 0.0088], ["O", 0.5932, 0.9656, 0.7999], ["Mg", 0.1078, 0.9733, 0.6027], ["Sc", 0.782, 0.9727, 0.1851], ["Mg", 0.6132, 0.2286, 0.5191], ["Mg", 0.2168, 0.4749, 0.5755], ["O", 0.7189, 0.6939, 0.7156], ["O", 0.1979, 0.6879, 0.8709], ["O", 0.7772, 0.9603, 0.6226], ["O", 0.9894, 0.1287, 0.006]]}, "structure_after_r2scan": {"lattice_angstrom": [[11.42, 0.151, -0.092], [0.151, 11.292, 0.111], [-0.092, 0.111, 11.426]], "sites_fractional": [["Mg", 0.0253, 0.476, 0.0159], ["Sc", 0.3351, 0.2389, 0.6615], ["Mg", 0.3656, 0.1661, 0.167], ["O", 0.8586, 0.8832, 0.3131], ["O", 0.7192, 0.0563, 0.0126], ["O", 0.6843, 0.2958, 0.1221], ["Mg", 0.3105, 0.4337, 0.0841], ["O", 0.3485, 0.3208, 0.2478], ["O", 0.3307, 0.4654, 0.8972], ["O", 0.1025, 0.9385, 0.2605], ["Mg", 0.9403, 0.1452, 0.3673], ["Mg", 0.4467, 0.8711, 0.7997], ["O", 0.7195, 0.5772, 0.0008], ["O", 0.4408, 0.8604, 0.6185], ["Mg", 0.188, 0.3594, 0.8592], ["Mg", 0.5509, 0.7115, 0.6628], ["Mg", 0.3137, 0.7466, 0.5398], ["O", 0.0842, 0.581, 0.6275], ["Sc", 0.871, 0.8278, 0.7044], ["O", 0.3666, 0.7389, 0.3784], ["Mg", 0.7059, 0.3971, 0.9788], ["Mg", 0.3104, 0.0845, 0.9567], ["O", 0.8001, 0.6274, 0.239], ["Mg", 0.3384, 0.9994, 0.5182], ["O", 0.4753, 0.116, 0.5392], ["O", 0.5807, 0.7156, 0.2608], ["O", 0.9856, 0.4328, 0.2413], ["O", 0.3211, 0.9238, 0.8957], ["Mg", 0.0882, 0.9972, 0.0971], ["O", 0.3071, 0.2185, 0.8484], ["O", 0.5958, 0.6404, 0.5106], ["Mg", 0.7826, 0.8825, 0.466], ["O", 0.9864, 0.0431, 0.4984], ["Sc", 0.5959, 0.9964, 0.6223], ["O", 0.7824, 0.1997, 0.4423], ["Mg", 0.081, 0.2186, 0.6219], ["O", 0.8583, 0.1331, 0.2124], ["O", 0.1598, 0.488, 0.4102], ["O", 0.4898, 0.2936, 0.7251], ["O", 0.8391, 0.9377, 0.8535], ["O", 0.811, 0.8258, 0.082], ["Mg", 0.8493, 0.1194, 0.5937], ["Mg", 0.2218, 0.8116, 0.3048], ["O", 0.6102, 0.9205, 0.4512], ["Sc", 0.8287, 0.4609, 0.1842], ["Mg", 0.4168, 0.8789, 0.0499], ["Mg", 0.3896, 0.234, 0.4024], ["Mg", 0.0956, 0.2432, 0.1266], ["O", 0.0324, 0.4487, 0.8404], ["Mg", 0.0675, 0.6134, 0.7912], ["Mg", 0.997, 0.6449, 0.4898], ["Mg", 0.6572, 0.5775, 0.3509], ["O", 0.0268, 0.636, 0.0985], ["O", 0.0544, 0.9203, 0.7471], ["Sc", 0.8338, 0.1953, 0.0444], ["Sc", 0.5429, 0.6049, 0.9504], ["O", 0.3583, 0.3615, 0.509], ["O", 0.3086, 0.785, 0.1422], ["Mg", 0.4833, 0.4914, 0.521], ["O", 0.2248, 0.1077, 0.6002], ["O", 0.9273, 0.7002, 0.8329], ["Mg", 0.1901, 0.0756, 0.2955], ["Mg", 0.722, 0.0856, 0.8231], ["O", 0.0815, 0.8652, 0.999], ["O", 0.9254, 0.7965, 0.5378], ["O", 0.1879, 0.3424, 0.6796], ["Mg", 0.6846, 0.7087, 0.125], ["Mg", 0.5314, 0.0504, 0.3599], ["O", 0.8116, 0.4519, 0.7383], ["Mg", 0.795, 0.5977, 0.8391], ["Mg", 0.531, 0.7769, 0.4111], ["O", 0.4616, 0.2805, 0.061], ["O", 0.6335, 0.0581, 0.2306], ["O", 0.9545, 0.1809, 0.7356], ["Sc", 0.9241, 0.7404, 0.2138], ["Mg", 0.1727, 0.8551, 0.8549], ["O", 0.1594, 0.3688, 0.0364], ["Mg", 0.9086, 0.3261, 0.8359], ["O", 0.2031, 0.879, 0.4903], ["Mg", 0.9287, 0.8126, 0.9564], ["Mg", 0.8093, 0.3762, 0.4623], ["O", 0.2615, 0.5577, 0.1965], ["Mg", 0.1783, 0.7129, 0.0484], ["Mg", 0.7343, 0.5654, 0.6025], ["Sc", 0.6598, 0.3372, 0.7325], ["O", 0.5852, 0.4457, 0.8657], ["Mg", 0.1029, 0.562, 0.2566], ["O", 0.6875, 0.1661, 0.6644], ["Mg", 0.3287, 0.603, 0.789], ["Mg", 0.5807, 0.1377, 0.0775], ["O", 0.8645, 0.5355, 0.5037], ["Mg", 0.0612, 0.3582, 0.3799], ["O", 0.5513, 0.2379, 0.3474], ["Mg", 0.9798, 0.0443, 0.8446], ["O", 0.2138, 0.1113, 0.1122], ["O", 0.4419, 0.0453, 0.0673], ["O", 0.3542, 0.0721, 0.3419], ["O", 0.4689, 0.6941, 0.8113], ["Mg", 0.7122, 0.2159, 0.2836], ["Sc", 0.4429, 0.3325, 0.8892], ["O", 0.9756, 0.3183, 0.5208], ["Mg", 0.3106, 0.4563, 0.3436], ["O", 0.8821, 0.3767, 0.0231], ["O", 0.4798, 0.5045, 0.3396], ["O", 0.3536, 0.591, 0.6149], ["O", 0.4824, 0.5279, 0.0994], ["Mg", 0.9669, 0.4547, 0.6354], ["O", 0.0567, 0.7137, 0.3362], ["O", 0.6468, 0.4039, 0.5619], ["O", 0.7183, 0.414, 0.3107], ["Mg", 0.0169, 0.8859, 0.4063], ["O", 0.0854, 0.2096, 0.302], ["O", 0.7515, 0.2522, 0.8795], ["Mg", 0.6844, 0.8947, 0.9417], ["Sc", 0.4158, 0.6528, 0.2227], ["Sc", 0.528, 0.3763, 0.217], ["O", 0.566, 0.7843, 0.011], ["O", 0.5903, 0.9652, 0.8004], ["Mg", 0.111, 0.9744, 0.5999], ["Sc", 0.775, 0.9787, 0.1841], ["Mg", 0.6141, 0.2365, 0.5141], ["Mg", 0.2206, 0.4796, 0.5738], ["O", 0.7192, 0.701, 0.7147], ["O", 0.1994, 0.6842, 0.8705], ["O", 0.7716, 0.9589, 0.6183], ["O", 0.9922, 0.1262, 0.0027]]}, "run_times": ["r²SCAN and HSE06 on the channel's crystal in our DFT code (8 atoms): 26 s on 16 vCPUs (Intel Xeon).", "melt, quench and vibrations of the glass with PET-MAD, 6 runs (126 atoms): 2,825 to 3,053 s each on 4 vCPUs (AMD EPYC).", "r²SCAN relaxation of the glass in our DFT code, 6 runs (126 atoms): 140 to 353 s each on 16 vCPUs (AMD EPYC, Intel Xeon).", "levels of the glass in our DFT code, once with HSE06 and twice with dielectric-dependent PBE0, 6 runs (126 atoms): 405 to 973 s each on 16 vCPUs (AMD EPYC, Intel Xeon).", "melt and quench of the insulator on the channel with PET-MAD, 10 runs (251 atoms): 584 to 1,481 s each on 16 vCPUs (AMD EPYC, Intel Xeon).", "r²SCAN relaxation of the stack in our DFT code, 10 runs (251 atoms): 152 to 411 s each on 16 vCPUs (AMD EPYC, Intel Xeon)."]}